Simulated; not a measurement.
{"formula": "Y5Mg4Al", "space_group": "P4/mmm", "property": "relaxed structure and formation energy", "method": {"name": "r²SCAN", "program": "dft", "known_error": "On alloys and other crystals with few anions or none in our tests, it missed measured formation enthalpies by 0.05 eV per atom and volumes by 1.5% on average. Its competing phases and elements may have used any of our builds. Put on one zero, their energies agreed within 0.13 meV per atom in nine of ten, but about one magnetic run in fifty ended in another state."}, "notes": ["A learned potential took the relaxation's first steps, and DFT finished it. No distortion of lower symmetry was looked for, except any that an order of spins or orbitals brings, so the crystal may be unstable against one.", "The hull is built from a list of measured and predicted phases of these elements, in the same method. Most of those were relaxed by a learned potential and then loosely by DFT, which in a few left the potential's cell as it was.", "In our tests the cohesive energies of 22 transition metals missed by 0.4 eV per atom on average, and a compound carries its elements' errors in proportion.", "The states at the Fermi level are averaged over about 0.1 eV.", "A label such as Y1 counts that element's sites, in the structure's order.", "The formation energy is relative to hcp Y (ferromagnetic in r²SCAN, unlike the real metal; the moments lower that metal by about 40 meV per Y atom), hcp Mg and fcc Al.", "Our list of phases has no other structure of this formula, so none was compared."], "caution": "Some of these results are doubtful; see the notes after them.", "values": {"formation_energy_eV_per_atom": -0.186, "energy_above_hull_meV_per_atom": 9, "cohesive_energy_eV_per_atom": 3.29, "band_gap_eV": 0.0, "states_at_fermi_level_per_eV_per_atom": 0.69, "unenhanced_sommerfeld_coefficient_mJ_per_K2_per_mol_of_atoms": 1.63, "density_g_per_cm3": 3.53, "volume_Å3_per_atom": 26.79, "magnetic_order": "ferromagnetic", "kind_of_order_is_decided_in_this_method": false, "net_moment_μB_per_formula_unit": 0.91, "dimensions_of_bonding": 3, "is_polar": false, "nearest_neighbours_Å": {"Y–Al": 3.17, "Y–Mg": 3.28}, "neighbours": {"Y1": "8 Mg at 3.30 Å and 4 Y at 3.74 Å", "Y2": "8 Mg (4 at 3.28 and 4 at 3.29 Å) and 4 Y at 3.74 Å", "Y3": "4 Al at 3.17 Å, 4 Mg at 3.29 Å and 5 Y (1 at 3.49 and 4 at 3.74 Å)", "Mg1": "8 Y (4 at 3.29 and 4 at 3.30 Å)", "Mg2": "8 Y (4 at 3.28 and 4 at 3.29 Å)", "Al": "8 Y at 3.17 Å [cube]"}, "shortest_distances_of_other_pairs_Å": {"Mg–Al": 3.71, "Mg–Mg": 3.74, "Al–Al": 3.74}, "lowest_mixture_of_other_formulas": [{"formula": "YMg", "space_group": "Pm-3m", "share_of_atoms": 0.6, "formation_energy_eV_per_atom": -0.112, "structure_is_from": "the Materials Project"}, {"formula": "Y2MgAl", "space_group": "Fm-3m", "share_of_atoms": 0.4, "formation_energy_eV_per_atom": -0.319, "structure_is_from": "the Materials Project"}], "energy_above_that_mixture_meV_per_atom": 9}, "structure": {"cell": {"a": 3.74, "c": 19.149}, "sites": [["Y", "1a", 0, 0, 0], ["Y", "2g", 0, 0, 0.2054], ["Y", "2g", 0, 0, 0.4089], ["Mg", "2h", 0.5, 0.5, 0.1029], ["Mg", "2h", 0.5, 0.5, 0.3065], ["Al", "1d", 0.5, 0.5, 0.5]], "relaxed_in": "r²SCAN", "before_relaxation": {"source": "a calculated one from the Alexandria database", "space_group": "P4/mmm", "cell": {"a": 3.738, "c": 19.062}, "sites": [["Y", "1a", 0, 0, 0], ["Y", "2g", 0, 0, 0.2041], ["Y", "2g", 0, 0, 0.4082], ["Mg", "2h", 0.5, 0.5, 0.1021], ["Mg", "2h", 0.5, 0.5, 0.3053], ["Al", "1d", 0.5, 0.5, 0.5]]}}, "notes_on_the_results": {"notes": ["The relaxed crystal is itself among the listed phases, one from Alexandria.", "The magnetic order is undecided, since the lowest states are too close to rank with confidence. DFT often gives a metal weak moments that the real one lacks, so this one's may not be real."]}, "run_times": {"relaxation_and_ground_state": ["The learned potential PET-MAD, first guess at the structure, which DFT may not use (10 atoms): 12 s on 4 vCPUs (Intel Xeon).", "r²SCAN single point, 10 runs (10 atoms): from 11 s (128 k-points, light settings) to 31 s (288 k-points, spin-polarised, light settings) on 4 vCPUs (AMD EPYC), summing to 3.5 min.", "r²SCAN single point, 7 runs (spin-polarised): from 13 s (10 atoms, 507 k-points) to 2.3 min (40 atoms, 72 k-points, light settings) on 16 vCPUs (AMD EPYC), summing to 4.2 min.", "r²SCAN relaxation, 3 runs (10 atoms): from 9 s (144 k-points, 5 steps) to 17 s (507 k-points, 5 steps) on 16 vCPUs (AMD EPYC), summing to 41 s.", "r²SCAN single point with band energies (10 atoms, 507 k-points, bands at 100 k-points, spin-polarised): 24 s on 16 vCPUs (AMD EPYC).", "Together these used 99 vCPU-minutes."]}}